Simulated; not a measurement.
{"material": "Mg(0001) on Y₂SiO₅(001) (X2 oxyorthosilicate structure)", "family": "metal films on ceramics with which they would react", "design": {"metal": "Mg(0001)", "substrate": "Y2SiO5(001)"}, "interface": "Mg(0001) on Y₂SiO₅(001) (X2 oxyorthosilicate structure)", "metal_structure": "hcp", "model": "A clean film on a clean face, at 0 K. It is strained to a common cell with at least six of its atoms to a layer, and never to a smaller one or a multiple of that, even where the two lattices match, so it usually meets the face at many different sites. The work of adhesion is the work to part them, or twice the metal's surface energy if that is less. The contact angle follows from it by the Young–Dupré equation.", "method": "r²SCAN+rVV10 with PAW at 450 eV, in the DFT code. The learned potential PET-MAD searched for the face's reconstruction and the film's placing, and DFT relaxed the lowest that it found, with the ceramic's lower half held and the film's outer layers rigid. There is no dipole correction. Each material's crystal and surface energy, and an insulator's band edges, were calculated once beforehand, and aren't among this design's timed runs.", "check_against_measurements": {"summary": "This method failed its check. On 45 pairs that would react, changes in the work of adhesion were 1.3 J/m² from those of liquid drops, mostly read at second hand, where 0.45 was allowed and predicting none gives 0.94. Under half of the large changes had the right sign. The drops' works were divided by 0.78, for temperature. A real drop lies on the products of its reaction, while this film lies on the unreacted crystal. The angle was not scored, and the height and any barrier are unchecked.", "properties": {}}, "known_limit": "The work to part is the strained film's, while the metal's surface energy is the unstrained one. The contact angle, the cap on the work of adhesion and any interface energy therefore mix the two, and may be biased where the strain changes the film's area by over 5%, as it does in this cell. The size of that bias wasn't calculated.", "caution": "Some of these results are doubtful; see the notes after them.", "work_of_adhesion_J_per_m2": 1.09, "work_to_part_J_per_m2": 1.09, "work_to_part_before_sides_relax_J_per_m2": 2.13, "work_to_part_by_PET_MAD_J_per_m2": 1.0, "given_back_as_sides_relax_J_per_m2": {"film": 0.59, "ceramic": 0.46}, "contact_angle_degrees": 50, "metal_surface_energy_J_per_m2": 0.66, "ceramic_surface_energy_mean_of_both_faces_J_per_m2": 1.57, "first_layer_above_highest_ceramic_atom_angstrom": 2.25, "first_layer_to_nearest_ceramic_atom": {"Mg–Y": {"least_angstrom": 3.06, "mean_angstrom": 3.51, "film_atoms": 12, "film_atoms_near_the_least": 5, "near_means_within_angstrom": 0.35}, "Mg–O": {"least_angstrom": 2.06, "mean_angstrom": 3.22, "film_atoms": 12, "film_atoms_near_the_least": 4, "near_means_within_angstrom": 0.35}, "Mg–Si": {"least_angstrom": 3.24, "mean_angstrom": 4.36, "film_atoms": 12, "film_atoms_near_the_least": 4, "near_means_within_angstrom": 0.35}}, "in_the_top_angstrom_of_a_cell_of_the_bare_face": "4 O and 1 Y", "area_angstrom2": 96.4, "film_principal_strains": [-0.0293, -0.0574], "angle_as_laid_between_film_shortest_in_plane_bond_and_face_shortest_repeat_degrees": 23.3, "k_mesh": [3, 2, 1], "electron_barrier_with_HSE06_edges_eV": 1.72, "ceramic_HSE06_gap_on_its_mesh_eV": 6.59, "barrier_range_over_the_middle_atoms_eV": 0.48, "barrier_definition": "The bulk's HSE06 conduction edge, lined up on the electrostatic potential at the slab's middle atoms, less the slab's r²SCAN+rVV10 Fermi level. The range is the span of those atoms' line-ups. That span is between single sites of a thin, relaxed slab, and isn't the mean's error. In 173 test designs the innermost atoms alone moved the mean by at most about 0.25 eV.", "bulk_HSE06_and_r2SCAN_edges_seconds_on_16_CPUs": 223, "crystals": ["Y₂SiO₅ is indexed in C2/c, with a = 14.403 Å, b = 6.693 Å, c = 10.373 Å, β = 122.2°, as DFT relaxed it. It started from the Crystallography Open Database's entry 1542007, which PET-MAD relaxed first."], "structure_relaxed_by_PET_MAD": {"cell_angstrom": [[-5.12, -6.069, 0.0], [10.761, -6.069, 0.0], [0.0, 0.0, 29.31]], "elements": ["Y", "Y", "O", "O", "O", "O", "O", "O", "Y", "Y", "O", "O", "O", "O", "Si", "Si", "Si", "Si", "O", "O", "O", "O", "Y", "Y", "O", "O", "O", "O", "O", "O", "Y", "Y", "Y", "Y", "O", "O", "O", "O", "O", "O", "Y", "Y", "O", "O", "O", "O", "Si", "Si", "Si", "Si", "O", "O", "O", "O", "Y", "Y", "O", "O", "O", "O", "O", "O", "Y", "Y", "Mg", "Mg", "Mg", "Mg", "Mg", "Mg", "Mg", "Mg", "Mg", "Mg", "Mg", "Mg", "Mg", "Mg", "Mg", "Mg", "Mg", "Mg", "Mg", "Mg", "Mg", "Mg", "Mg", "Mg", "Mg", "Mg", "Mg", "Mg", "Mg", "Mg", "Mg", "Mg", "Mg", "Mg", "Mg", "Mg", "Mg", "Mg", "Mg", "Mg", "Mg", "Mg", "Mg", "Mg", "Mg", "Mg", "Mg", "Mg"], "positions_angstrom": [[4.06, -7.128, 5.669], [1.24, -1.059, 5.669], [9.755, -6.316, 5.5], [1.814, -6.316, 5.5], [4.985, -9.04, 5.752], [2.164, -2.97, 5.752], [-3.149, -5.138, 6.25], [4.792, -5.138, 6.25], [0.795, -4.426, 6.514], [3.616, -10.495, 6.514], [7.777, -7.99, 6.462], [-0.164, -7.99, 6.462], [-0.293, -2.395, 6.711], [2.528, -8.464, 6.711], [9.219, -7.388, 6.63], [1.278, -7.388, 6.63], [-2.506, -5.522, 7.696], [5.435, -5.522, 7.696], [5.044, -7.14, 7.769], [-2.897, -7.14, 7.769], [-0.93, -5.231, 7.824], [7.011, -5.231, 7.824], [6.379, -9.077, 7.683], [3.559, -3.008, 7.683], [9.441, -6.542, 8.027], [1.5, -6.542, 8.027], [1.505, -3.737, 8.432], [4.325, -9.806, 8.432], [-3.4, -4.798, 8.832], [4.541, -4.798, 8.832], [0.383, -1.705, 9.018], [3.204, -7.774, 9.018], [0.488, -5.26, 9.641], [8.446, -5.255, 9.666], [6.969, -8.331, 9.794], [-0.935, -8.325, 9.753], [-0.658, -3.236, 10.246], [2.211, -9.303, 10.317], [10.193, -6.383, 10.7], [2.27, -6.393, 10.667], [-2.68, -4.005, 10.77], [5.295, -3.988, 10.766], [4.608, -7.859, 11.002], [1.791, -1.808, 10.936], [-1.424, -5.963, 10.88], [6.533, -5.953, 10.919], [6.195, -7.573, 11.0], [-1.747, -7.582, 10.942], [2.362, -5.552, 12.06], [5.192, -11.675, 12.137], [0.972, -4.668, 12.008], [3.819, -10.75, 12.156], [-4.244, -4.713, 12.284], [3.694, -4.678, 12.243], [0.092, -2.607, 12.253], [2.928, -8.621, 12.343], [6.977, -7.95, 12.406], [-0.961, -7.967, 12.34], [-1.63, -3.903, 12.831], [6.312, -3.879, 12.888], [10.068, -6.786, 13.256], [2.052, -6.63, 13.253], [-0.635, -5.855, 13.132], [7.302, -5.813, 13.205], [-2.977, -12.128, 15.248], [-0.632, -9.504, 13.689], [2.138, -9.09, 16.009], [-0.203, -13.468, 15.705], [2.401, -12.205, 16.321], [4.884, -10.352, 15.905], [2.198, -15.584, 13.713], [5.067, -13.273, 15.266], [7.684, -11.775, 15.993], [5.183, -16.366, 15.99], [7.754, -14.995, 15.762], [-0.484, -7.365, 16.127], [1.298, -7.367, 18.579], [-1.248, -11.906, 18.264], [1.343, -10.43, 18.656], [3.949, -8.891, 18.565], [1.381, -13.462, 18.72], [4.088, -11.915, 18.679], [6.644, -10.397, 18.591], [4.075, -14.893, 18.41], [6.739, -13.463, 18.438], [9.344, -11.882, 18.642], [6.849, -16.476, 18.567], [-1.334, -8.887, 18.61], [-3.0, -11.87, 21.248], [-0.396, -10.353, 21.248], [2.207, -8.836, 21.248], [-0.31, -13.388, 21.248], [2.294, -11.87, 21.248], [4.898, -10.353, 21.248], [2.381, -14.905, 21.248], [4.984, -13.388, 21.248], [7.588, -11.87, 21.248], [5.071, -16.422, 21.248], [7.675, -14.905, 21.248], [-0.483, -7.318, 21.248], [1.282, -7.318, 23.81], [-1.235, -11.87, 23.81], [1.368, -10.353, 23.81], [3.972, -8.836, 23.81], [1.455, -13.388, 23.81], [4.059, -11.87, 23.81], [6.662, -10.353, 23.81], [4.145, -14.905, 23.81], [6.749, -13.388, 23.81], [9.352, -11.87, 23.81], [6.836, -16.422, 23.81], [-1.322, -8.836, 23.81]]}, "structure_relaxed_by_DFT": {"cell_angstrom": [[-5.12, -6.069, 0.0], [10.761, -6.069, 0.0], [0.0, 0.0, 29.31]], "elements": ["Y", "Y", "O", "O", "O", "O", "O", "O", "Y", "Y", "O", "O", "O", "O", "Si", "Si", "Si", "Si", "O", "O", "O", "O", "Y", "Y", "O", "O", "O", "O", "O", "O", "Y", "Y", "Y", "Y", "O", "O", "O", "O", "O", "O", "Y", "Y", "O", "O", "O", "O", "Si", "Si", "Si", "Si", "O", "O", "O", "O", "Y", "Y", "O", "O", "O", "O", "O", "O", "Y", "Y", "Mg", "Mg", "Mg", "Mg", "Mg", "Mg", "Mg", "Mg", "Mg", "Mg", "Mg", "Mg", "Mg", "Mg", "Mg", "Mg", "Mg", "Mg", "Mg", "Mg", "Mg", "Mg", "Mg", "Mg", "Mg", "Mg", "Mg", "Mg", "Mg", "Mg", "Mg", "Mg", "Mg", "Mg", "Mg", "Mg", "Mg", "Mg", "Mg", "Mg", "Mg", "Mg", "Mg", "Mg", "Mg", "Mg", "Mg", "Mg"], "positions_angstrom": [[4.06, -7.128, 5.669], [1.24, -1.059, 5.669], [9.755, -6.316, 5.5], [1.814, -6.316, 5.5], [4.985, -9.04, 5.752], [2.164, -2.97, 5.752], [-3.149, -5.138, 6.25], [4.792, -5.138, 6.25], [0.795, -4.426, 6.514], [3.616, -10.495, 6.514], [7.777, -7.99, 6.462], [-0.164, -7.99, 6.462], [-0.293, -2.395, 6.711], [2.528, -8.464, 6.711], [9.219, -7.388, 6.63], [1.278, -7.388, 6.63], [-2.506, -5.522, 7.696], [5.435, -5.522, 7.696], [5.044, -7.14, 7.769], [-2.897, -7.14, 7.769], [-0.93, -5.231, 7.824], [7.011, -5.231, 7.824], [6.379, -9.077, 7.683], [3.559, -3.008, 7.683], [9.441, -6.542, 8.027], [1.5, -6.542, 8.027], [1.505, -3.737, 8.432], [4.325, -9.806, 8.432], [-3.4, -4.798, 8.832], [4.541, -4.798, 8.832], [0.383, -1.705, 9.018], [3.204, -7.774, 9.018], [0.476, -5.258, 9.65], [8.436, -5.25, 9.675], [6.973, -8.323, 9.755], [-0.926, -8.308, 9.713], [-0.65, -3.231, 10.226], [2.21, -9.299, 10.285], [10.215, -6.369, 10.644], [2.288, -6.373, 10.61], [-2.674, -3.984, 10.786], [5.299, -3.966, 10.777], [4.61, -7.874, 10.963], [1.805, -1.827, 10.905], [-1.438, -5.956, 10.858], [6.521, -5.953, 10.893], [6.195, -7.572, 10.968], [-1.735, -7.575, 10.914], [2.38, -5.563, 12.024], [5.2, -11.682, 12.096], [0.979, -4.694, 11.968], [3.823, -10.766, 12.087], [-4.238, -4.725, 12.258], [3.695, -4.67, 12.208], [0.12, -2.628, 12.253], [2.943, -8.648, 12.343], [6.996, -7.984, 12.35], [-0.922, -7.988, 12.284], [-1.612, -3.904, 12.802], [6.325, -3.896, 12.858], [10.051, -6.798, 13.197], [2.104, -6.658, 13.202], [-0.615, -5.88, 13.158], [7.325, -5.85, 13.2], [-2.913, -12.112, 15.223], [-0.628, -9.508, 13.683], [2.183, -9.056, 15.976], [-0.133, -13.435, 15.694], [2.453, -12.173, 16.305], [4.939, -10.346, 15.896], [2.211, -15.61, 13.716], [5.071, -13.263, 15.243], [7.698, -11.808, 15.915], [5.171, -16.374, 15.986], [7.762, -14.991, 15.707], [-0.43, -7.379, 16.099], [1.319, -7.374, 18.568], [-1.238, -11.919, 18.27], [1.36, -10.429, 18.609], [3.98, -8.899, 18.537], [1.406, -13.463, 18.695], [4.115, -11.922, 18.669], [6.676, -10.399, 18.568], [4.097, -14.891, 18.421], [6.745, -13.467, 18.405], [9.358, -11.897, 18.611], [6.864, -16.49, 18.553], [-1.324, -8.904, 18.598], [-2.998, -11.888, 21.192], [-0.394, -10.371, 21.192], [2.21, -8.853, 21.192], [-0.307, -13.406, 21.192], [2.296, -11.888, 21.192], [4.9, -10.371, 21.192], [2.383, -14.923, 21.192], [4.987, -13.406, 21.192], [7.59, -11.888, 21.192], [5.073, -16.44, 21.192], [7.677, -14.923, 21.192], [-0.481, -7.336, 21.192], [1.284, -7.336, 23.755], [-1.233, -11.888, 23.755], [1.371, -10.371, 23.755], [3.974, -8.853, 23.755], [1.457, -13.406, 23.755], [4.061, -11.888, 23.755], [6.664, -10.371, 23.755], [4.148, -14.923, 23.755], [6.751, -13.406, 23.755], [9.355, -11.888, 23.755], [6.838, -16.44, 23.755], [-1.32, -8.853, 23.755]]}, "notes_on_the_results": {"warnings": ["The first layer has been pulled out of shape. For 2 of its 12 Mg, the nearest atom of the film's other layers is 4.97 to 5.00 Å away, against 3.09 Å as it was laid. Parting the film just behind that layer wasn't calculated.", "In every placing that PET-MAD tried, some atom left its layer, so this interface is not abrupt.", "By PET-MAD's energies of known phases, these two would react, by 0.27 eV an atom. This is their contact before any new phase has grown."]}, "run_times": ["search of a film's placings with PET-MAD (112 atoms): 97 s on 16 vCPUs (Intel Xeon).", "r²SCAN+rVV10 relaxation of a slab, 5 runs (48 to 112 atoms): 24 to 686 s each on 16 vCPUs (Intel Xeon).", "r²SCAN+rVV10 levels of a slab (112 atoms): 40 s on 16 vCPUs (Intel Xeon)."]}